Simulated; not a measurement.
{"formula": "LaMoBO6", "space_group": "P2_1", "property": "Bader charges", "method": {"name": "r²SCAN, with Bader's analysis of the density", "program": "our DFT code", "known_error": "In our tests on over 100 crystals, our DFT code's and VASP's mean charges of an element differed by 0.01 e in the median, and by about 0.3 e at most, in perchlorates, where our DFT code's match a calculation with all the electrons."}, "notes": ["Sites are numbered by element in the order of the structure's list, and are given only where an element's atoms differ by 0.05 e or more.", "A Bader charge is not an oxidation state: in a salt it's usually smaller, and in an alloy it also counts how the atoms share the space.", "Our own script averages the atoms' charges, and gives any maximum of the density on a bond between two like atoms of a non-metal or metalloid to those atoms.", "The remaining notes are on the crystal's structure and ground state.", "In a wide-gap oxide of Ti, V, Nb, Ta, Mo or W, the gap in r²SCAN is typically 0 to 15% below the measured edge of absorption, by our tests."], "structure": {"cell": {"a": 10.304, "b": 4.17, "c": 16.351, "beta": 98.59}, "sites": [["La", "2a", 0.0119, 0, 0.3132], ["La", "2a", 0.3222, 0.5372, 0.0199], ["La", "2a", 0.3451, 0.0624, 0.6469], ["Mo", "2a", 0.0252, 0.0883, 0.8802], ["Mo", "2a", 0.3079, 0.4696, 0.4541], ["Mo", "2a", 0.3597, 0.1133, 0.213], ["B", "2a", 0.0367, 0.9458, 0.539], ["B", "2a", 0.2958, 0.6166, 0.7942], ["B", "2a", 0.3691, 0.1163, 0.8722], ["O", "2a", 0.003, 0.6215, 0.5326], ["O", "2a", 0.0123, 1.0011, 0.77], ["O", "2a", 0.0314, 0.506, 0.8706], ["O", "2a", 0.1056, 0.0492, 0.6093], ["O", "2a", 0.114, 0.5036, 0.0735], ["O", "2a", 0.1559, 0.5548, 0.3898], ["O", "2a", 0.177, 0.999, 0.9442], ["O", "2a", 0.221, 0.0313, 0.2597], ["O", "2a", 0.2271, 0.5123, 0.724], ["O", "2a", 0.3016, 0.0518, 0.4641], ["O", "2a", 0.3209, 0.56, 0.564], ["O", "2a", 0.3288, 0.9409, 0.8008], ["O", "2a", 0.3357, 0.4407, 0.8657], ["O", "2a", 0.3471, 0.0254, 0.1029], ["O", "2a", 0.3667, 0.5315, 0.2035], ["O", "2a", 0.4381, 0.0162, 0.9428], ["O", "2a", 0.4465, 0.5501, 0.4071], ["O", "2a", 0.4886, 0.5257, 0.7226]], "relaxed_in": "r²SCAN", "starting_structure": "a measured one from the Crystallography Open Database"}, "values": {"mean_charges_e": {"La": 2.31, "Mo": 2.77, "B": 2.43, "O": -1.25}, "charges_of_unlike_sites_e": {"O1": -1.65, "O2": -1.14, "O3": -1.03, "O4": -1.55, "O5": -1.04, "O6": -1.1, "O7": -1.1, "O8": -1.03, "O9": -1.55, "O10": -1.03, "O11": -1.14, "O12": -1.65, "O13": -1.65, "O14": -1.14, "O15": -1.04, "O16": -1.55, "O17": -1.03, "O18": -1.1}, "mean_basin_volumes_Å3": {"La": 17.7, "Mo": 10.1, "B": 1.4, "O": 14.4}}, "ground_state": {"method": "r²SCAN", "program": "our DFT code", "energy_above_hull_meV_per_atom": 1, "magnetic_order": "none"}, "run_times": {"this_property": ["Our DFT code, r²SCAN single point with Bader charges (54 atoms, 60 k-points): 66 s on 16 vCPUs (AMD EPYC)."]}}